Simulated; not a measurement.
{"material": "P-6m2 WN(0001) on P6₃/mmc Cd(0001)", "family": "joints between two conductors", "design": {"substrate": "Cd", "film": "WN", "fit": 1}, "method": "One abrupt interface between two stoichiometric slabs in vacuum, at 0 K, with the film strained to the substrate. Indices are on the axes of each space group's standard setting. Each crystal was relaxed beforehand in r²SCAN+rVV10 in VASP. The learned potential PET-MAD ranked its faces and endings, and with D3 chose the arrangement, and but for magnetic metals and some other magnets set the film's thinning and inner displacements and each slab's far face, which DFT holds as they are. r²SCAN+rVV10 in our DFT code (PAW, 480 eV, dipole correction) relaxed up to 6 Å on each side of the interface, and the same atoms of each slab alone, for up to three pairs of endings. The values are those of the pair with the highest work of separation less the cost of its two cuts, which is the potential's less what the bare slabs gain in DFT.", "check_against_measurements": {"summary": "The works were compared with published values for 30 pairs. The 6 pairs of solid elements, whose values rest on estimated surface energies, were 0.27 J/m² off (root mean square), but the 24 of a metal on a carbide, nitride or boride, mostly measured as liquid drops and then raised by 28% (the median by which the solid metals' calculated surface energies exceed their liquids' measured surface tensions), were 1.3 J/m² too high on average, and their differences hardly beat predicting none (1.15 against 1.26 J/m²). The work functions of 41 faces, nearly all of elements, were 0.31 eV off, and 0.11 eV too low on average. Works between other compounds, and the distance, are unchecked. About a fifth of the library was added after this comparison: most of its magnets, ordered alloys and semimetals, every crystal of over 24 atoms, and those with Pr, Nd or a noble gas.", "properties": {"work of separation": {"bar": "missed, with an error in a change of 1.18 J/m², against a bar of 0.45 and 1.44 for predicting no change", "least_change_taken_as_resolved": "1.45 J/m²"}, "contact potential": {"bar": "missed, with an error in a change of 0.41 eV, against a bar of 0.30 and 0.82 for predicting no change", "least_change_taken_as_resolved": "0.45 eV"}}}, "warnings": ["Nothing tests how far the two crystals would react in time, or whether this interface could be grown. Other faces, endings or oxygen contents can give very different values."], "substrate": {"formula": "Cd", "space_group": "P6_3/mmc", "lattice_lengths_A": [2.981, 2.981, 5.549], "face": "(0001)", "cells_in_the_ending": 1, "outer_planes_before_relaxing": "Cd, Cd at 2.8 Å", "bare_work_function_eV": 3.97}, "film": {"formula": "WN", "space_group": "P-6m2", "lattice_lengths_A": [2.845, 2.845, 2.888], "face": "(0001)", "cells_in_the_ending": 1, "outer_planes_before_relaxing": "W, N at 1.4 Å, W at 2.9 Å", "on_the_relaxed_bare_face": "each element's outermost atom lies at a depth of 0.0 Å for W and 1.4 Å for N", "note": "The lattice lengths are the unstrained crystal's, and the bare levels the strained film's.", "bare_work_function_eV": 5.28}, "fit": "1 cell of WN(0001) on 1 of Cd(0001), with [2-1-10] along [11-20], in 7.7 Å² and 13 atoms; the film is strained by +4.8% and +4.8% in the plane and −3.2% along its normal", "values": {"work_of_separation_J_per_m2": 3.46, "shortest_distance_across_A": 2.95, "contact_potential_eV": 1.31}, "standard_errors": {}, "definitions": {"work_of_separation_J_per_m2": "The energy to part the interface into two relaxed slabs, with the film still strained.", "shortest_distance_across_A": "The shortest distance between an atom of the substrate and one of the film.", "contact_potential_eV": "The film's work function less the substrate's, on the bare faces that join."}, "search": ["the learned potential PET-MAD, with D3's dispersion, relaxed 32 placings of 2 pairs of endings, and has a work of separation of 3.27 J/m² for this one", "Cd ends, before relaxing and in one cell of its face, in Cd, Cd at 2.8 Å", "WN ends, before relaxing and in one cell of its face, in W, N at 1.4 Å, W at 2.9 Å"], "other_endings": ["in the same DFT with WN ending in N, W at 1.4 Å, N at 2.9 Å, which ranks 1.51 J/m² behind: contact potential +2.85 eV and work of separation 1.99 J/m², with a bare work function of 6.82 eV for WN and N–Cd nearest across (its joined cell's furthest atom, of N, moved 0.26 Å)"], "bonding": "shortest distance across 2.95 Å (W–Cd, the film's atom first); contacts within 1.17 times their covalent radii and 0.7 Å of both atoms' shortest: W–Cd 39.0 per nm² at 2.95–2.96 Å", "structure": {"cell_A": [[2.981, 0.0, 0.0], [-1.49, 2.582, 0.0], [0.0, 0.0, 35.84]], "symbols": "Cd Cd Cd Cd Cd N W N W N W N W", "substrate_atoms": 5, "positions_from_the_learned_potential_A": [[1.49, 0.86, 6.61], [-0.0, 1.72, 9.42], [1.49, 0.86, 12.14], [-0.0, 1.73, 14.78], [1.49, 0.87, 17.37], [0.02, 0.04, 29.23], [0.01, 1.75, 28.19], [0.01, 0.03, 26.61], [0.01, 1.75, 25.32], [0.0, 0.02, 23.93], [0.0, 1.73, 22.51], [0.0, 0.01, 21.19], [0.0, 1.73, 19.78]], "relaxed_positions_A": [[1.49, 0.86, 6.61], [-0.0, 1.72, 9.42], [1.49, 0.86, 12.14], [0.01, 1.73, 14.81], [1.5, 0.87, 17.39], [0.01, 0.03, 29.22], [0.01, 1.74, 28.18], [0.0, 0.02, 26.6], [0.0, 1.74, 25.31], [-0.0, 0.02, 23.92], [0.0, 1.74, 22.51], [0.01, 0.02, 21.15], [0.01, 1.73, 19.79]], "largest_force_eV_per_A": 0.011}, "run_times": ["structure search with the learned potential PET-MAD and D3 (13 atoms): 55 s on 16 vCPUs (AMD EPYC).", "r²SCAN+rVV10 relaxation of a slab in our DFT code, 5 runs (5 to 13 atoms): 14 to 44 s each on 16 vCPUs (AMD EPYC, Intel Xeon).", "r²SCAN+rVV10 single point of a slab in our DFT code, 5 runs (5 to 13 atoms): 10 to 21 s each on 16 vCPUs (AMD EPYC, Intel Xeon)."]}